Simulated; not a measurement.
{"film": "amorphous In–Ga–Zn oxide (In:Ga:Zn = 1:2:1)", "defect": "two H in an oxygen vacancy", "series": "Pairs of H in oxygen vacancies in amorphous In–Ga–Zn oxide (In:Ga:Zn = 1:2:1), from site to site", "method": "Plane-wave PAW DFT in our DFT code, at the one k-point (¼, ¼, ¼) and at the film's own fixed lattice. r²SCAN found the structures, with the middle of a smooth cutoff at 330 eV in the searches and then at 540 eV. HSE06, DD-PBE0 and HISS are single points at those structures, at 510 eV. DD-PBE0 has 1/ε∞ = 0.287 of exact exchange, by the film's calculated ε∞, and HISS is a double range-separated hybrid. An even number of electrons was relaxed without spin, and then tested for a lower magnetic state in r²SCAN, but in the hybrids only at saddles with a narrow gap. \"HSE06, relaxed\" is no single point, but has each structure converged again in HSE06. At each charge DFT relaxed starting structures about the site, and for a full shell that stayed there a learned potential proposed more. The lowest form at the site was taken, which needn't be the lowest in the cell. Where hops were searched, it then settled, step by step, into any lower minimum that it reaches with its electrons kept, either over less than 0.2 eV or, if that minimum is no hop away, by a way no higher than its lowest hop. Values are for the settled form unless they say otherwise. At charge 0 only forms with both H on metals were searched, and others may lie lower. At +2, which was searched less widely, the pair is H₂, or one H on metal with a hydroxyl near it. A formation energy has the Fermi level at the conduction edge, counts O from ½O₂ and H from ½H₂ at rest, and has Kumagai and Oba's correction for a charge's images. A level (q/q′) is the Fermi level at which those charges tie. Levels are counted from the same method's conduction edge in the perfect cell, with its atoms at rest, so a negative one is in the gap and a positive one in the band. That edge is at Γ, from a 2×2×2 mesh. Electrons that spread over more than a quarter of the atoms are the band's, and give no value. Atoms' shares and charges, lengths and harmonic wavenumbers are r²SCAN's. A free energy adds the ideal gas and three modes for each atom that comes or goes, and no other change in the film's vibrations or edges. To see whether the glass itself had relaxed, each full shell's form was undone, with any missing O put back in the best of up to 25 holes. A form one hop away wasn't, and may include such a gain. It's the end of one of the lowest few hops, and others may end lower. In, Ga and Zn count as bonded to O within 2.65, 2.35 and 2.5 Å, and to H within 2.45, 2.2 and 2.25. A bond to O is broken or made if it passes that by 0.15 Å on both sides. Coordinates are in Å from the O, the vacant site, the H or the middle of two H.", "film's_making": "The film is modelled by 8 cubic, periodic and stoichiometric cells of 171 atoms, with no surface and no hydrogen of their own. A learned potential cooled each from a melt, at 10 K/ps from 1,900 to 700 K, at no pressure. r²SCAN relaxed the cells to zero pressure, though a cube keeps a shear stress of about 1 GPa, and aged them: it put a vacancy (neutral, and +2) or a proton at each O, or a hydride beside each metal atom, relaxed, undid that and relaxed again, and kept any form that was over 0.04 eV lower with no O–O or metal–metal bond. A wider search can still find lower ones. A sputtered or ALD film isn't made so, and its structure may differ.", "known_errors": "At 34 sites r²SCAN's search was repeated with twice the effort and another seed. Of their 60 forms, 49 kept their energy within 0.05 eV. Seven came out lower, by up to 0.4 eV (about 30% of r²SCAN's gap), and four higher, by up to 0.75. Forms in five compositions were relaxed again in cells eight times as large, in r²SCAN at the lower cutoff and with no new search. Some bare vacancies then gave their electrons to the band, and fell by 0.4 to 1.5 eV (30% of r²SCAN's gap or more), so the small cell can hold forms that a film wouldn't. They were all three neutral ones whose filled level lay within 0.3 eV of the conduction edge, three of 13 from there to 0.7, and seven of nine at +1 within 0.6, but none of 13 deeper forms. With electrons kept at the defect, 39 levels moved by 0.05 eV (root mean square; 4% of that gap), and 81 formation energies by 0.06, but 20 others, in which more than five atoms move over 0.5 Å, by 0.18 (15%). At the same structures, 16 r²SCAN levels differed in VASP by 0.04 eV, and 40 formation energies by 0.07 (root mean squares; 3 and 5% of the gap). From each method's conduction edge, 29 levels lay on average 0.57 eV higher in r²SCAN than in the RPA with G₀W₀'s edge, and 0.40 higher in HSE06 (19 and 14% of G₀W₀'s gap). DD-PBE0's and HISS's differed from the RPA's by 2 and 5% of it (root mean squares), though their gaps are 17% wider.", "lab_check": "We found no measured thermodynamic level or formation energy of this defect in an amorphous film, so those and their trends with composition are unchecked. HSE06's gap of amorphous InGaZnO₄ is 21% under measured ones, and DD-PBE0's and HISS's are 8 to 9% over.", "cell": {"atoms": "In18 Ga36 Zn18 O99", "side_Å": 12.81, "film's_density_g/cm³": 5.66}, "site": "cell 7, site 159 (Ga2Zn), an O that was chosen at random, apart from its cell's others", "that_O_in_the_perfect_film": {"its_metals_(and_how_many_O_each_has)": "Ga at 1.84 Å (5 O), Ga at 1.87 Å (4 O), Zn at 2.33 Å (6 O)", "Bader_charge_e": -1.3, "electron's_potential_energy_over_the_mean_at_O_eV": 0.44, "atoms_within_3.5_Å_xyz": "O 0.00 0.00 0.00; Ga -1.55 -0.75 -0.65; Ga 0.65 1.22 -1.26; Zn 0.36 -1.66 1.60; O -0.41 2.64 -0.71; O -0.70 -1.89 -2.03; O -0.66 -0.41 2.76; Ga -0.11 2.66 1.12; O -2.87 -0.13 0.57; O -1.28 -2.60 0.40; O 2.18 -1.44 -1.39; O 2.38 1.65 -0.91; O -2.25 0.24 -2.14; Ga -2.19 0.43 2.17; O 1.61 2.23 1.74; O 0.66 0.81 -3.14; O -1.65 2.21 2.07; Zn 1.15 -1.28 -2.99"}, "cell's_gap_eV": {"r²SCAN": 1.63, "HSE06": 2.77, "DD-PBE0": 3.84, "HISS": 3.74, "HSE06, relaxed": 2.82}, "calculated_static_permittivity_in_the_correction": 12.2, "charges": [{"charge": "+2", "starting_structures": "31", "hydrogen_is": "one H on metal and a hydroxyl", "hydrogen": [{"nearest_O_Å": 2.702, "its_metals": "Ga at 1.57 Å (3 O)", "other_H_Å": 4.508, "Bader_charge_e": -0.41}, {"nearest_O_Å": 0.985, "next_O_Å": 1.8, "between_those_O_Å": 2.73, "nearest_O's_metals": "Ga at 1.93 Å (4 O), Zn at 1.98 Å (4 O), In at 2.43 Å (6 O)", "other_H_Å": 4.508, "Bader_charge_e": 0.62}], "from_the_chosen_site_Å": 2.18, "film's_change": {"furthest_move": "Zn by 0.98 Å", "move_over_0.5_Å": "1 Zn and 1 Ga", "bonds_broken": "1 Ga–O and 2 Zn–O", "bonds_made": "1 Ga–O and 1 Zn–O"}, "H's_wavenumbers_cm⁻¹": [3368, 1860, 1045, 898, 692, 614], "formation_energy_eV": {"r²SCAN": 2.6, "HSE06": 2.78, "DD-PBE0": 3.67, "HISS": 3.7, "HSE06, relaxed": 2.83}, "of_which_the_images'_correction_in_r²SCAN_eV": 0.47, "to_add_for_a_free_energy_eV": {"for its H, against 0.05 bar of H₂": {"100 °C": 0.76}, "note": "Those two gases can't be in equilibrium together. In H₂, water sets a far lower potential for O, which wasn't calculated."}}, {"charge": "+1", "starting_structures": "2, of which 1 trapped their charge elsewhere in the film and 1 gave electrons to the conduction band", "no_form": "r²SCAN found none here, and the hybrids weren't tried."}, {"charge": "0", "starting_structures": "38", "hydrogen_is": "two H on metals", "hydrogen": [{"nearest_O_Å": 2.629, "its_metals": "Ga at 1.62 Å (4 O), Zn at 2.05 Å (4 O)", "other_H_Å": 2.921, "Bader_charge_e": -0.44}, {"nearest_O_Å": 2.645, "its_metals": "Ga at 1.54 Å (3 O), Zn at 2.20 Å (4 O)", "other_H_Å": 2.921, "Bader_charge_e": -0.38}], "from_the_chosen_site_Å": 1.13, "film's_change": {"furthest_move": "O by 1.98 Å", "move_over_0.5_Å": "13 O, 4 Zn, 7 Ga and 1 In", "bonds_broken": "1 In–O, 6 Ga–O and 3 Zn–O", "bonds_made": "7 Ga–O and 6 Zn–O"}, "atoms_within_3.5_Å_xyz": "H -0.32 -0.38 1.37; H 0.32 0.38 -1.37; Ga -1.63 -0.88 0.56; Ga 0.68 1.72 -0.69; O 2.04 -1.26 -0.21; O -0.97 -2.12 -0.73; O -2.30 0.03 -0.97; Zn 0.82 -1.75 -1.63; O -0.68 2.64 0.20; O 2.20 1.75 0.32; Zn -0.03 -1.75 2.88; In 3.46 0.13 0.35; O -3.01 -0.25 1.74", "H's_wavenumbers_cm⁻¹": [1975, 1677, 798, 708, 666, 602], "formation_energy_eV": {"r²SCAN": 3.52, "HSE06": 3.43, "DD-PBE0": 3.44, "HISS": 3.68, "HSE06, relaxed": 3.41}, "a_lower_form_one_hop_away": {"hop": "from two H on metals to one H on metal and a hydroxyl", "barrier_in_r²SCAN_eV": 0.98, "formation_energy_eV": {"r²SCAN": 3.38, "HSE06": 3.08, "DD-PBE0": 3.08, "HISS": 3.32, "HSE06, relaxed": 3.06}}, "to_add_for_a_free_energy_eV": {"note": "Those two gases can't be in equilibrium together. In H₂, water sets a far lower potential for O, which wasn't calculated."}}], "level_(+2/0)_from_the_conduction_edge_eV": {"r²SCAN": 0.46, "HSE06": 0.32, "DD-PBE0": -0.11, "HISS": -0.01, "HSE06, relaxed": 0.29}, "that_level_with_the_lower_forms_one_hop_away_eV": {"r²SCAN": 0.39, "HSE06": 0.15, "DD-PBE0": -0.29, "HISS": -0.19, "HSE06, relaxed": 0.12}, "stable_charge_at_the_conduction_edge,_before_any_hop": {"r²SCAN": "+2", "HSE06": "+2", "DD-PBE0": "0", "HISS": "0", "HSE06, relaxed": "+2"}, "those_methods_agree_on_it": false, "formation_energy_of_this_site's_vacancy_with_no_H,_before_any_settling_elsewhere,_by_charge_eV": {"+2": {"r²SCAN": 3.32, "HSE06": 3.51, "DD-PBE0": 4.45, "HISS": 4.59, "HSE06, relaxed": 3.56}, "0": {"r²SCAN": 3.59, "HSE06": 3.38, "DD-PBE0": 3.43, "HISS": 3.66, "HSE06, relaxed": 3.37}}, "energy_of_filling_it_from_H₂,_for_each_H,_with_electrons_at_the_conduction_edge_eV": {"from charge 0 to 0": {"r²SCAN": -0.04, "HSE06": 0.02, "DD-PBE0": 0.01, "HISS": 0.01, "HSE06, relaxed": 0.02}, "from charge +2 to 0": {"r²SCAN": 0.1, "HSE06": -0.04, "DD-PBE0": -0.5, "HISS": -0.45, "HSE06, relaxed": -0.08}}, "notes": ["At charge 0, the film doesn't go back once the defect is undone, but in r²SCAN stays 1.31 eV over where it began."], "note_on_the_runs": "A run of rough relaxations has up to four, with the time of all and the steps of the longest.", "run_times": ["rough r²SCAN relaxations of a search, in our DFT code, 30 runs (171 to 172 atoms): 40 to 558 s each on 8 vCPUs (AMD EPYC, Intel Xeon).", "relaxations with a learned potential, and not DFT, 2 runs (172 atoms): 3 to 6 s each on one shared H100.", "r²SCAN relaxation and single point, in our DFT code, 3 runs (171 to 172 atoms): 202 to 239 s each on 8 vCPUs (AMD EPYC).", "single points in HSE06, DD-PBE0, HISS, with the search for lower states, in our DFT code, 3 runs (171 to 172 atoms): 53 to 61 s each on one H200.", "HSE06 relaxation and single point, in our DFT code, 3 runs (171 to 172 atoms): 22 to 25 s each on one H200.", "r²SCAN force constants by finite differences, in our DFT code, 3 runs (171 to 172 atoms): 185 to 601 s each on 8 vCPUs (AMD EPYC).", "the molecule O₂ in each method, in our DFT code (2 atoms): 88 s on one H200.", "the molecule H₂ in each method, in our DFT code (2 atoms): 43 s on one H200.", "r²SCAN relaxation and single point, in our DFT code (171 atoms): 12 s on one H200.", "single points in r²SCAN, HSE06, DD-PBE0, HISS, with the search for lower states, in our DFT code (171 atoms): 122 s on one H200.", "single points in HSE06, with the search for lower states, in our DFT code (171 atoms): 40 s on one H200."]}